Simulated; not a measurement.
{"case": "Na as an interstitial at the interface of Ge on Si₀.₂₅Ge₀.₇₅(001)", "method": "The results below are calculated by density functional theory, and not measured. Each follows the name of its functional. The learned potential PET-MAD relaxed 136 starting structures. From its lowest, the roomiest holes and displacements of the best, r²SCAN in our DFT code (PAW, 500 eV, Gaussian smearing of 0.1 eV) relaxed 35 to 0.02 eV/Å on a shifted 3×3 k-mesh, and gave the listed sites' values on 7×7. The cell keeps the clean superlattice's size. HSE06, also in our DFT code, ran on the whole cell at r²SCAN's structures. Its value is its difference from r²SCAN on 2×2, added to r²SCAN's. Taking that on 2×2 with another shift instead moves the energies and shifts that are given by up to 0.03 eV. Band edges are the bulk crystal's in the same functional, placed in the cell by the potential at its atoms. For the lower density, only each region's lowest site, and any undistorted rival of a distorted one, were relaxed again by r²SCAN in a wider cell, with spin where they had it and values on 4×4. The meshes leave a change of under about 0.03 eV between the densities unresolved. A site has spin only where a moment is given. Nothing has spin–orbit coupling.", "check_against_measurements": "Eight partition energies, of B, P and As between Si or Ge and SiGe and of Be and Zn at junctions on GaAs and InP, were compared with values worked out from measured concentrations, after scaling to the measured alloy where that differed. r²SCAN had the preferred side right in all eight and missed them by 0.05 eV (root mean square), and HSE06 by 0.07 eV, against 0.12 eV for guessing no preference. Arsenic was tested only against Ge, and the values on Si are means over two ordered alloys, of which that with 25% Ge gave P no preference. No measurement tested the segregation energies to the interface itself, the shifts, the offsets, any interstitial, any other dopant or host, or any other sort of junction.", "numerical_checks": "In 13 cases at such junctions, r²SCAN single points in VASP came within 0.02 eV of our DFT code's for one segregation energy each and any shift, and a finer k-mesh moved those by up to 0.02 eV. A longer search found no lower site for that energy. In eight more, with Li, Na, Cu, Br, Tl, Pb, Sc and Cd, r²SCAN in VASP came within 0.03 eV.", "limits": "This is one ordered interface at 0 K, with one dopant atom in each cell. It has no steps, dislocations, vacancies, clusters or second phases, which can dominate a real sample, and nothing tests whether so much of the dopant would dissolve.", "interface": "Calculated figures here are r²SCAN's, unless another method is named. The cell is a coherent (001) superlattice of 28 Å of Si₀.₂₅Ge₀.₇₅ and 29 Å of Ge, in the diamond structure, at r²SCAN's lattice constant of Si₀.₂₅Ge₀.₇₅ (a = 5.610 Å). The Ge is compressed by 1.2% in the plane. The Si₀.₂₅Ge₀.₇₅ is an ordered stand-in for the random alloy, in which every atom has one Si and three Ge neighbours. Its planes come in pairs, alternately of pure Ge and half Si, and it ends at both faces in one plane of pure Ge. The atoms and the period were relaxed in r²SCAN from the ideal lattice's sites. No intermixed or stepped interface was tried, and there are no dislocations.", "definitions": "The segregation energy is that of the cell with Na on the lowest site found at the interface, less that with it on the lowest found in one side's interior, both as an interstitial. It is negative where the dopant prefers the interface, which reaches from about 2.8 Å under the boundary to 2.9 Å over it. The boundary is the height at which Si₀.₂₅Ge₀.₇₅, below, meets Ge. The energies in sites count from that lowest site at the interface. Every cell is neutral and has one dopant, so in an interior too the dopants form a sheet. Its carriers can pass to the other side, 1 to 2 nm away, so that reference isn't a bulk crystal's at a set Fermi level. The shift is the rise that the dopant gives to the bands of Ge against those of Si₀.₂₅Ge₀.₇₅, from the electrostatic potential at each side's deep atoms, followed along its slope to the boundary. Only one of the cell's two interfaces is doped. An offset is the edge of Ge less that of Si₀.₂₅Ge₀.₇₅. Na was also tried in place of Ge or Si, with DFT only where the potential put that near the lowest. Sites that replace different atoms are compared at the chemical potentials that the crystals SiGe₃ and Ge set.", "warnings": ["The alloy is one ordered arrangement. In r²SCAN two such alloys on Si departed from a steady trend with Ge by about 0.1 eV in the conduction offset and 0.06 eV in donors' energies, so smaller values needn't have a random alloy's sign."], "dopant_density_in_1e14_per_cm2": 1.59, "segregation_energy_eV": {"from the interior of Si₀.₂₅Ge₀.₇₅": {"r2SCAN": 0.02, "HSE06": 0.02}, "from the interior of Ge": {"r2SCAN": -0.04, "HSE06": -0.03}}, "band_offset_shift_eV": {"r2SCAN": null, "HSE06": null}, "lowest_site_at_the_interface": {"relaxed_in": "r2SCAN", "place": "the interface", "sort": "as an interstitial", "height_over_the_boundary_A": 0.7, "neighbours": "10 Ge at 2.60 to 2.93 Å"}, "partition_energy_eV": {"inside Ge less inside Si₀.₂₅Ge₀.₇₅": {"r2SCAN": 0.06, "HSE06": 0.05}}, "band_offsets_eV": {"r2SCAN": {"clean": {"valence": 0.2, "conduction": 0.07}}, "HSE06": {"clean": {"valence": 0.21, "conduction": 0.06}}}, "at_a_lower_density_in_r2SCAN": {"dopant_density_in_1e14_per_cm2": 0.79, "segregation_energy_eV": {"from the interior of Si₀.₂₅Ge₀.₇₅": -0.02, "from the interior of Ge": -0.01}, "band_offset_shift_eV": null, "neighbours_at_the_interface": "10 Ge at 2.60 to 2.92 Å"}, "sites": [{"relaxed_in": "r2SCAN", "place": "the interior of Si₀.₂₅Ge₀.₇₅", "sort": "as an interstitial", "height_over_the_boundary_A": -16.1, "neighbours": "9 Ge at 2.59 to 2.89 Å and 1 Si at 2.60 Å", "counts_as_the_interface": false, "energy_eV": {"r2SCAN": -0.02}}, {"relaxed_in": "r2SCAN", "place": "the interior of Si₀.₂₅Ge₀.₇₅", "sort": "as an interstitial", "height_over_the_boundary_A": -11.9, "neighbours": "9 Ge at 2.59 to 2.89 Å and 1 Si at 2.60 Å", "counts_as_the_interface": false, "energy_eV": {"r2SCAN": -0.02, "HSE06": -0.02}}, {"relaxed_in": "r2SCAN", "place": "the interface", "sort": "as an interstitial", "height_over_the_boundary_A": -0.7, "neighbours": "9 Ge at 2.58 to 2.91 Å and 1 Si at 2.61 Å", "counts_as_the_interface": true, "energy_eV": {"r2SCAN": 0.05}, "band_offset_shift_eV": {"r2SCAN": null}}, {"relaxed_in": "r2SCAN", "place": "the interface", "sort": "as an interstitial", "height_over_the_boundary_A": 0.7, "neighbours": "10 Ge at 2.60 to 2.93 Å", "counts_as_the_interface": true, "energy_eV": {"r2SCAN": 0.0, "HSE06": 0.0}, "band_offset_shift_eV": {"r2SCAN": null, "HSE06": null}}, {"relaxed_in": "r2SCAN", "place": "the interface", "sort": "as an interstitial", "height_over_the_boundary_A": 0.7, "neighbours": "9 Ge at 2.59 to 2.89 Å and 1 Si at 2.94 Å", "counts_as_the_interface": true, "energy_eV": {"r2SCAN": 0.08}, "band_offset_shift_eV": {"r2SCAN": null}}, {"relaxed_in": "r2SCAN", "place": "the interface", "sort": "as an interstitial", "height_over_the_boundary_A": 2.1, "neighbours": "10 Ge at 2.59 to 2.92 Å", "counts_as_the_interface": true, "energy_eV": {"r2SCAN": 0.04, "HSE06": 0.04}, "band_offset_shift_eV": {"r2SCAN": null, "HSE06": null}}, {"relaxed_in": "r2SCAN", "place": "the interior of Ge", "sort": "as an interstitial", "height_over_the_boundary_A": 13.6, "neighbours": "10 Ge at 2.60 to 2.92 Å", "counts_as_the_interface": false, "energy_eV": {"r2SCAN": 0.04, "HSE06": 0.03}}, {"relaxed_in": "r2SCAN", "place": "the interior of Ge", "sort": "as an interstitial", "height_over_the_boundary_A": 15.0, "neighbours": "10 Ge at 2.60 to 2.92 Å", "counts_as_the_interface": false, "energy_eV": {"r2SCAN": 0.04}}], "change_in_an_electrons_potential_energy": {"about": "In r²SCAN, with the dopant on that lowest site: the median over the other atoms in slices of 4 Å, against the deep atoms of Si₀.₂₅Ge₀.₇₅.", "height_over_the_boundary_A": [-26, -22, -18, -14, -11, -6, -2, 2, 6, 10, 14, 18, 22, 26], "eV": [0.01, 0.02, 0.02, 0.01, -0.02, -0.1, -0.28, -0.35, -0.21, -0.11, -0.07, -0.03, -0.01, 0.0]}, "why_null": ["For r²SCAN's shift, HSE06's shift, the lower density's shift and a shift in sites: the doped cell has a partly filled band or bent bands, so that the shift depends on where it's read."], "structures": {"about": "Cartesian positions in Å, both relaxed in r²SCAN. The doped one has the lowest site at the interface, and began from PET-MAD's relaxed structure. Atoms count from 1.", "cell": [[7.9337, 0.0, 0.0], [0.0, 7.9337, 0.0], [0.0, 0.0, 56.6369]], "boundary_z": 28.04, "clean": ["Ge 3.970 2.015 0.713", "Ge 0.004 5.982 0.713", "Ge 3.971 5.920 0.713", "Ge 0.004 1.953 0.713", "Si 0.030 0.001 2.122", "Si 3.997 3.967 2.122", "Ge 3.938 0.001 2.108", "Ge -0.028 3.967 2.108", "Si 1.968 0.000 3.495", "Si 5.935 3.967 3.495", "Ge 5.970 0.001 3.479", "Ge 2.004 3.967 3.479", "Ge 1.986 1.965 4.889", "Ge 5.952 5.932 4.889", "Ge 1.985 5.969 4.889", "Ge 5.952 2.003 4.889", "Ge 3.969 2.007 6.322", "Ge 0.002 5.974 6.322", "Ge 3.969 5.927 6.322", "Ge 0.002 1.960 6.322", "Si 0.023 0.000 7.724", "Si 3.990 3.967 7.724", "Ge 3.944 0.000 7.723", "Ge -0.023 3.967 7.723", "Si 1.964 0.000 9.097", "Si 5.931 3.967 9.097", "Ge 5.973 0.000 9.094", "Ge 2.006 3.967 9.094", "Ge 1.984 1.962 10.497", "Ge 5.951 5.929 10.497", "Ge 1.984 5.972 10.497", "Ge 5.950 2.005 10.497", "Ge 3.967 2.005 11.931", "Ge 0.001 5.972 11.931", "Ge 3.967 5.928 11.930", "Ge 0.000 1.961 11.930", "Si 0.020 0.000 13.332", "Si 3.988 3.967 13.331", "Ge 3.945 0.000 13.333", "Ge -0.022 3.967 13.333", "Si 1.962 0.000 14.704", "Si 5.929 3.967 14.705", "Ge 5.972 -0.001 14.704", "Ge 2.006 3.966 14.704", "Ge 1.983 1.961 16.106", "Ge 5.949 5.928 16.106", "Ge 1.982 5.972 16.105", "Ge 5.949 2.005 16.106", "Ge 3.966 2.004 17.539", "Ge -0.001 5.971 17.539", "Ge 3.966 5.928 17.539", "Ge -0.001 1.961 17.539", "Si 0.019 0.000 18.939", "Si 3.986 3.966 18.939", "Ge 3.944 -0.001 18.942", "Ge -0.023 3.966 18.942", "Si 1.960 -0.001 20.312", "Si 5.927 3.966 20.312", "Ge 5.972 -0.001 20.313", "Ge 2.005 3.966 20.313", "Ge 1.981 1.960 21.714", "Ge 5.948 5.926 21.714", "Ge 1.981 5.973 21.714", "Ge 5.948 2.006 21.714", "Ge 3.964 2.002 23.147", "Ge -0.003 5.969 23.147", "Ge 3.964 5.931 23.147", "Ge -0.003 1.964 23.147", "Si 0.015 0.000 24.541", "Si 3.982 3.966 24.541", "Ge 3.946 -0.001 24.557", "Ge -0.021 3.966 24.557", "Si 1.952 -0.001 25.914", "Si 5.919 3.966 25.914", "Ge 5.978 -0.001 25.928", "Ge 2.011 3.966 25.929", "Ge 1.978 1.952 27.324", "Ge 5.945 5.919 27.324", "Ge 1.978 5.980 27.323", "Ge 5.945 2.013 27.323", "Ge 3.962 1.975 28.755", "Ge -0.005 5.942 28.755", "Ge 3.962 5.959 28.755", "Ge -0.005 1.992 28.755", "Ge -0.013 0.000 30.176", "Ge 3.954 3.967 30.176", "Ge 3.972 0.000 30.192", "Ge 0.005 3.967 30.192", "Ge 1.976 0.000 31.605", "Ge 5.943 3.967 31.606", "Ge 5.951 0.000 31.622", "Ge 1.984 3.967 31.621", "Ge 1.980 1.980 33.043", "Ge 5.947 5.946 33.044", "Ge 1.980 5.954 33.043", "Ge 5.947 1.987 33.043", "Ge 3.964 1.982 34.473", "Ge -0.003 5.949 34.473", "Ge 3.964 5.952 34.473", "Ge -0.003 1.985 34.473", "Ge -0.004 0.001 35.902", "Ge 3.963 3.967 35.901", "Ge 3.966 0.000 35.904", "Ge -0.001 3.967 35.904", "Ge 1.981 0.000 37.332", "Ge 5.948 3.967 37.331", "Ge 5.949 0.000 37.334", "Ge 1.982 3.967 37.334", "Ge 1.982 1.983 38.762", "Ge 5.948 5.950 38.762", "Ge 1.981 5.951 38.762", "Ge 5.948 1.984 38.762", "Ge 3.965 1.984 40.192", "Ge -0.002 5.950 40.192", "Ge 3.965 5.951 40.192", "Ge -0.002 1.984 40.192", "Ge -0.001 0.000 41.621", "Ge 3.966 3.967 41.622", "Ge 3.966 0.000 41.622", "Ge -0.001 3.967 41.622", "Ge 1.983 0.001 43.051", "Ge 5.950 3.967 43.052", "Ge 5.950 0.001 43.051", "Ge 1.983 3.968 43.051", "Ge 1.983 1.985 44.481", "Ge 5.950 5.951 44.481", "Ge 1.983 5.951 44.481", "Ge 5.950 1.984 44.481", "Ge 3.966 1.984 45.911", "Ge 0.000 5.951 45.911", "Ge 3.966 5.950 45.911", "Ge 0.000 1.983 45.911", "Ge 0.001 0.000 47.342", "Ge 3.968 3.967 47.342", "Ge 3.966 0.001 47.340", "Ge 0.000 3.967 47.340", "Ge 1.985 0.001 48.772", "Ge 5.952 3.968 48.772", "Ge 5.949 0.001 48.769", "Ge 1.983 3.968 48.769", "Ge 1.984 1.986 50.200", "Ge 5.951 5.953 50.200", "Ge 1.985 5.950 50.200", "Ge 5.951 1.983 50.200", "Ge 3.968 1.988 51.630", "Ge 0.001 5.955 51.630", "Ge 3.968 5.947 51.630", "Ge 0.001 1.980 51.630", "Ge 0.006 0.001 53.068", "Ge 3.972 3.967 53.068", "Ge 3.965 0.000 53.051", "Ge -0.002 3.968 53.052", "Ge 1.995 0.001 54.497", "Ge 5.961 3.967 54.498", "Ge 5.944 0.001 54.481", "Ge 1.976 3.968 54.481", "Ge 1.987 1.993 55.918", "Ge 5.954 5.960 55.918", "Ge 1.987 5.942 55.918", "Ge 5.954 1.975 55.918"], "doped": ["Ge 3.973 2.015 0.690", "Ge 0.006 5.982 0.690", "Ge 3.972 5.921 0.690", "Ge 0.006 1.954 0.690", "Si 0.032 0.001 2.095", "Si 3.999 3.968 2.095", "Ge 3.940 0.001 2.080", "Ge -0.027 3.968 2.080", "Si 1.969 0.001 3.463", "Si 5.936 3.968 3.462", "Ge 5.972 0.001 3.447", "Ge 2.005 3.968 3.447", "Ge 1.986 1.966 4.852", "Ge 5.952 5.932 4.852", "Ge 1.986 5.970 4.852", "Ge 5.952 2.003 4.852", "Ge 3.969 2.007 6.280", "Ge 0.002 5.974 6.280", "Ge 3.969 5.927 6.280", "Ge 0.002 1.960 6.280", "Si 0.022 0.000 7.678", "Si 3.989 3.967 7.678", "Ge 3.944 0.000 7.676", "Ge -0.023 3.967 7.677", "Si 1.963 0.000 9.045", "Si 5.930 3.967 9.046", "Ge 5.972 0.000 9.042", "Ge 2.005 3.967 9.042", "Ge 1.982 1.962 10.440", "Ge 5.949 5.929 10.441", "Ge 1.982 5.972 10.440", "Ge 5.949 2.005 10.441", "Ge 3.965 2.005 11.869", "Ge -0.001 5.973 11.870", "Ge 3.965 5.928 11.869", "Ge -0.001 1.960 11.870", "Si 0.019 0.000 13.268", "Si 3.985 3.967 13.265", "Ge 3.941 0.000 13.267", "Ge -0.024 3.967 13.266", "Si 1.960 0.000 14.637", "Si 5.927 3.967 14.631", "Ge 5.969 0.000 14.632", "Ge 2.003 3.967 14.633", "Ge 1.979 1.963 16.032", "Ge 5.946 5.927 16.027", "Ge 1.979 5.971 16.032", "Ge 5.946 2.007 16.027", "Ge 3.965 2.008 17.459", "Ge -0.007 5.971 17.459", "Ge 3.965 5.926 17.459", "Ge -0.007 1.962 17.458", "Si 0.012 0.000 18.852", "Si 3.985 3.967 18.860", "Ge 3.943 0.000 18.853", "Ge -0.030 3.967 18.860", "Si 1.956 0.000 20.208", "Si 5.923 3.967 20.233", "Ge 5.968 0.000 20.225", "Ge 2.000 3.966 20.222", "Ge 1.977 1.953 21.608", "Ge 5.944 5.931 21.628", "Ge 1.977 5.980 21.608", "Ge 5.944 2.003 21.628", "Ge 3.952 1.994 23.049", "Ge 0.002 5.982 23.049", "Ge 3.951 5.939 23.049", "Ge 0.002 1.952 23.049", "Si 0.026 0.000 24.461", "Si 3.950 3.967 24.423", "Ge 3.927 0.000 24.473", "Ge 0.009 3.967 24.434", "Si 1.948 0.001 25.854", "Si 5.918 3.968 25.723", "Ge 5.973 -0.001 25.817", "Ge 2.010 3.968 25.850", "Ge 1.977 1.962 27.255", "Ge 5.945 5.821 27.203", "Ge 1.977 5.973 27.255", "Ge 5.945 2.114 27.201", "Ge 3.920 2.015 28.729", "Ge 0.037 5.908 28.731", "Ge 3.919 5.923 28.730", "Ge 0.036 2.030 28.730", "Ge 0.109 0.003 30.250", "Ge 3.950 3.969 30.187", "Ge 3.859 0.003 30.262", "Ge 0.012 3.969 30.202", "Ge 1.981 0.003 31.769", "Ge 5.944 3.969 31.610", "Ge 5.953 0.003 31.652", "Ge 1.985 3.969 31.636", "Ge 1.983 2.028 33.121", "Ge 5.949 5.941 33.064", "Ge 1.983 5.911 33.120", "Ge 5.949 1.998 33.064", "Ge 3.982 1.993 34.520", "Ge -0.017 5.944 34.519", "Ge 3.982 5.946 34.520", "Ge -0.017 1.996 34.520", "Ge -0.005 0.003 35.934", "Ge 3.978 3.970 35.954", "Ge 3.972 0.003 35.937", "Ge -0.009 3.970 35.956", "Ge 1.983 0.003 37.359", "Ge 5.951 3.970 37.388", "Ge 5.951 0.003 37.369", "Ge 1.985 3.970 37.368", "Ge 1.985 1.985 38.791", "Ge 5.951 5.958 38.803", "Ge 1.985 5.955 38.791", "Ge 5.952 1.982 38.802", "Ge 3.966 1.984 40.222", "Ge 0.004 5.956 40.222", "Ge 3.965 5.956 40.222", "Ge 0.004 1.984 40.222", "Ge 0.005 0.003 41.650", "Ge 3.967 3.970 41.645", "Ge 3.967 0.003 41.650", "Ge 0.003 3.970 41.645", "Ge 1.986 0.003 43.077", "Ge 5.953 3.970 43.070", "Ge 5.952 0.003 43.072", "Ge 1.985 3.970 43.073", "Ge 1.986 1.988 44.500", "Ge 5.953 5.953 44.497", "Ge 1.986 5.952 44.500", "Ge 5.953 1.987 44.497", "Ge 3.970 1.988 45.924", "Ge 0.002 5.954 45.924", "Ge 3.970 5.952 45.924", "Ge 0.002 1.987 45.924", "Ge 0.003 0.003 47.350", "Ge 3.971 3.970 47.351", "Ge 3.970 0.003 47.347", "Ge 0.002 3.970 47.348", "Ge 1.988 0.003 48.775", "Ge 5.955 3.970 48.777", "Ge 5.952 0.003 48.773", "Ge 1.985 3.970 48.773", "Ge 1.987 1.988 50.200", "Ge 5.954 5.955 50.200", "Ge 1.987 5.952 50.200", "Ge 5.954 1.985 50.200", "Ge 3.970 1.990 51.625", "Ge 0.004 5.957 51.625", "Ge 3.971 5.949 51.625", "Ge 0.004 1.982 51.625", "Ge 0.008 0.002 53.059", "Ge 3.975 3.969 53.059", "Ge 3.967 0.002 53.042", "Ge 0.000 3.969 53.042", "Ge 1.997 0.002 54.484", "Ge 5.964 3.969 54.484", "Ge 5.946 0.002 54.467", "Ge 1.979 3.969 54.467", "Ge 1.989 1.994 55.900", "Ge 5.956 5.961 55.900", "Ge 1.989 5.943 55.900", "Ge 5.956 1.977 55.900", "Na 5.948 0.001 28.717"]}, "run_times": ["r²SCAN relaxation in our DFT code, 30 runs (160 to 161 atoms): 164 to 680 s each on 16 vCPUs (AMD EPYC, Intel Xeon).", "search of the dopant's sites with the learned potential PET-MAD (160 atoms): 290 s on 16 vCPUs (Intel Xeon).", "r²SCAN single point in our DFT code, 12 runs (2 to 161 atoms): 6 to 114 s each on 16 vCPUs (AMD EPYC).", "r²SCAN relaxation in our DFT code, 10 runs (161 to 321 atoms): 189 to 668 s each on 32 vCPUs (AMD EPYC).", "r²SCAN single point in our DFT code, 14 runs (160 to 161 atoms): 213 to 316 s each on 32 vCPUs (AMD EPYC).", "HSE06 single point in our DFT code, 10 runs (160 to 161 atoms): 149 to 204 s each on 32 vCPUs (AMD EPYC).", "r²SCAN single point in our DFT code, 4 runs (320 to 321 atoms): 217 to 374 s each on 60 vCPUs (Intel Xeon).", "r²SCAN band edges of a bulk crystal in our DFT code, 4 runs (2 to 8 atoms): 4 to 10 s each on 16 vCPUs (AMD EPYC).", "HSE06 band edges of a bulk crystal in our DFT code, 2 runs (2 to 8 atoms): 7 to 23 s each on 16 vCPUs (AMD EPYC)."]}